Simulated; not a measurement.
{"formula": "Cs2RuCl6", "space_group": "Fm-3m", "property": "effective masses", "method": {"name": "r²SCAN+rVV10 without spin–orbit coupling or phonons, as the bare bands' conductivity masses, averaged over each edge's carriers at 300 K", "program": "The DFT code and BoltzTraP2 26.3.1", "known_error": "We have no test on magnets or on bands as narrow as its electrons' and holes', whose masses depend strongly on the functional, and whose real carriers often hop as small polarons."}, "notes": ["The distance to the next band is the least at one k-point, among the states within 0.1 eV of the edge.", "The masses are averaged over magnetic domains.", "The moments are held in their order, which a real crystal may have lost at 300 K. Another order, even of nearly the same energy, can halve or double a heavy mass.", "The remaining notes are on the crystal's structure and ground state.", "Without a U, the gap in r²SCAN+rVV10 of a compound with moments on an open d shell can be several times too narrow.", "r²SCAN+rVV10 can choose the wrong magnetic order, or give one to a crystal that really has none."], "caution": "Some of these results are doubtful; see the notes after them.", "structure": {"cell": {"a": 10.119}, "sites": [["Cs", "8c", 0.25, 0.25, 0.25], ["Ru", "4a", 0, 0, 0], ["Cl", "24e", 0.2316, 0, 0]], "relaxed_in": "r²SCAN+rVV10", "starting_structure": "a calculated one from the Materials Cloud three-dimensional crystals database, as copied in the data set Massive Atomic Diversity"}, "values": {"electron_mass_mₑ": 4.3, "electron_density_of_states_mass_mₑ": 5.0, "effective_density_of_conduction_states_at_300_K_per_cm3": 2.8e+20, "distance_to_the_next_conduction_band_of_its_spin_eV": 0.02, "hole_mass_mₑ": 6.5, "hole_density_of_states_mass_mₑ": 5.8, "effective_density_of_valence_states_at_300_K_per_cm3": 3.5e+20, "distance_to_the_next_valence_band_of_its_spin_eV": 0.55}, "ground_state": {"method": "r²SCAN+rVV10", "program": "dft", "energy_above_hull_meV_per_atom": 0, "magnetic_order": "antiferromagnetic"}, "notes_on_the_results": {"notes": ["The gap of these bands, 0.36 eV, is well under HSE06's, 1.74, so their edges may be other states than the real ones, or have other shapes.", "The magnetic cell is twice as large as the crystal's primitive cell. That folds the bands, so the next band can be the same one, brought from another wavevector.", "The remaining notes are on the crystal's structure and ground state.", "A distortion to a lower symmetry strains the crystal by up to 1.3% and shifts atoms by up to 0.02 Å, which is averaged out in the structure that is given.", "The ground state leaves out spin–orbit coupling, which is strong on Ru, and can change or remove the moments, and with them the order and any gap."]}, "run_times": {"this_property": ["r²SCAN+rVV10 single point with band energies, 5 runs (18 atoms, 81 k-points, spin-polarised): from 14 s (bands at 34 k-points) to 81 s (bands at 320 k-points) on 16 vCPUs (AMD EPYC), summing to 3.9 min.", "BoltzTraP2, band interpolation and Boltzmann transport (18 atoms, 6 bands, 296 irreducible k-points): 4 s on 4 vCPUs (Intel Xeon).", "Together these used 63 vCPU-minutes."]}}